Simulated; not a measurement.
{"formula": "ThTc2", "space_group": "P6_3/mmc", "property": "shifts of the vibrations at Γ with pressure", "method": {"name": "harmonic modes at Γ, from force constants by perturbation theory in r²SCAN, in cells with 2% less and more volume, with the shape and atoms relaxed", "program": "The DFT code, with our own scripts for the modes and their slopes", "known_error": "In our only test on a metal, Sb, the slope was nearly twice the measured one, while in 14 insulators without moments, half of 62 measured slopes, all under 10 cm⁻¹ per GPa, were met within 0.4."}, "notes": ["A Grüneisen parameter is −d ln ν/d ln V, and a slope is that times the frequency over the bulk modulus, both at zero pressure and 0 K.", "Under 50 cm⁻¹ neither a Grüneisen parameter nor a slope counts as a value, since a small error in the forces can change them much.", "In our tests, two codes' Grüneisen parameters differed by up to 0.15 for lines above 170 cm⁻¹, and mostly by up to 0.4 for those from 90 to 150, and none under 90 was compared. For a line near 90 cm⁻¹ that pressure softens fast, they were −5.9 and −4.4.", "In our tests on 20 non-magnetic metals in r²SCAN, 1.5 times the k-points along each axis changed the highest line's Grüneisen parameter by 3% or less in 18, and by 10 and 14% in the other two.", "The k-points can move a metal's low modes far: in our tests a denser mesh raised one by half in one metal, and made a large imaginary one real in another.", "The vibrations are calculated without spin–orbit coupling, which can shift them with such heavy atoms."], "caution": "Some of these results are doubtful; see the notes after them.", "values": {"highest_mode_slope_cm-1_per_GPa": 3.6, "highest_mode_gruneisen_parameter": 2.38, "least_gruneisen_parameter_of_modes_from_50_cm-1": -0.6, "modes": [{"frequency_cm-1": 30, "symmetry": "E2u", "allowed_in": "neither Raman nor infrared", "gruneisen_parameter": null, "slope_cm-1_per_GPa": null, "kinetic_energy_and_motion": "Th 63%, Tc 37%"}, {"frequency_cm-1": 61, "symmetry": "E2g", "allowed_in": "Raman", "gruneisen_parameter": 1.4, "slope_cm-1_per_GPa": 0.5, "kinetic_energy_and_motion": "Tc 83%, Th 17%"}, {"frequency_cm-1": 64, "symmetry": "E1u", "allowed_in": "infrared", "gruneisen_parameter": 2.3, "slope_cm-1_per_GPa": 0.9, "kinetic_energy_and_motion": "Tc 97%"}, {"frequency_cm-1": 84, "symmetry": "B1g", "allowed_in": "neither Raman nor infrared", "gruneisen_parameter": 2.1, "slope_cm-1_per_GPa": 1.0, "kinetic_energy_and_motion": "Th 98%"}, {"frequency_cm-1": 104, "symmetry": "A1g", "allowed_in": "Raman", "gruneisen_parameter": 1.1, "slope_cm-1_per_GPa": 0.7, "kinetic_energy_and_motion": "Th 100%"}, {"frequency_cm-1": 106, "symmetry": "E1u", "allowed_in": "infrared", "gruneisen_parameter": 2.8, "slope_cm-1_per_GPa": 1.8, "kinetic_energy_and_motion": "Tc 70%, Th 30%"}, {"frequency_cm-1": 106, "symmetry": "E1g", "allowed_in": "Raman", "gruneisen_parameter": 1.5, "slope_cm-1_per_GPa": 0.9, "kinetic_energy_and_motion": "Th 100%"}, {"frequency_cm-1": 109, "symmetry": "B2u", "allowed_in": "neither Raman nor infrared", "gruneisen_parameter": 1.4, "slope_cm-1_per_GPa": 0.9, "kinetic_energy_and_motion": "Th 99%"}, {"frequency_cm-1": 110, "symmetry": "A2u", "allowed_in": "infrared", "gruneisen_parameter": 1.8, "slope_cm-1_per_GPa": 1.2, "kinetic_energy_and_motion": "Tc 56%, Th 44%"}, {"frequency_cm-1": 110, "symmetry": "E2g", "allowed_in": "Raman", "gruneisen_parameter": 2.0, "slope_cm-1_per_GPa": 1.3, "kinetic_energy_and_motion": "Th 64%, Tc 36%"}, {"frequency_cm-1": 111, "symmetry": "E2u", "allowed_in": "neither Raman nor infrared", "gruneisen_parameter": 1.7, "slope_cm-1_per_GPa": 1.1, "kinetic_energy_and_motion": "Tc 63%, Th 37%"}, {"frequency_cm-1": 137, "symmetry": "B1u", "allowed_in": "neither Raman nor infrared", "gruneisen_parameter": -0.6, "slope_cm-1_per_GPa": -0.5, "kinetic_energy_and_motion": "Tc 100%"}, {"frequency_cm-1": 146, "symmetry": "A2g", "allowed_in": "neither Raman nor infrared", "gruneisen_parameter": -0.4, "slope_cm-1_per_GPa": -0.4, "kinetic_energy_and_motion": "Tc 100%"}, {"frequency_cm-1": 158, "symmetry": "B2u", "allowed_in": "neither Raman nor infrared", "gruneisen_parameter": 2.4, "slope_cm-1_per_GPa": 2.3, "kinetic_energy_and_motion": "Tc 99%"}, {"frequency_cm-1": 163, "symmetry": "B1g", "allowed_in": "neither Raman nor infrared", "gruneisen_parameter": 2.0, "slope_cm-1_per_GPa": 1.9, "kinetic_energy_and_motion": "Tc 98%"}, {"frequency_cm-1": 168, "symmetry": "E1u", "allowed_in": "infrared", "gruneisen_parameter": 2.5, "slope_cm-1_per_GPa": 2.5, "kinetic_energy_and_motion": "Tc 87%"}, {"frequency_cm-1": 175, "symmetry": "E2g", "allowed_in": "Raman", "gruneisen_parameter": 2.44, "slope_cm-1_per_GPa": 2.5, "kinetic_energy_and_motion": "Tc 81%, Th 19%"}, {"frequency_cm-1": 175, "symmetry": "E1g", "allowed_in": "Raman", "gruneisen_parameter": 1.13, "slope_cm-1_per_GPa": 1.2, "kinetic_energy_and_motion": "Tc 100%"}, {"frequency_cm-1": 184, "symmetry": "E2u", "allowed_in": "neither Raman nor infrared", "gruneisen_parameter": 1.35, "slope_cm-1_per_GPa": 1.5, "kinetic_energy_and_motion": "Tc 100%"}, {"frequency_cm-1": 209, "symmetry": "A2u", "allowed_in": "infrared", "gruneisen_parameter": 2.43, "slope_cm-1_per_GPa": 3.0, "kinetic_energy_and_motion": "Tc 98%"}, {"frequency_cm-1": 253, "symmetry": "B2u", "allowed_in": "neither Raman nor infrared", "gruneisen_parameter": 2.51, "slope_cm-1_per_GPa": 3.8, "kinetic_energy_and_motion": "Tc 100%"}, {"frequency_cm-1": 257, "symmetry": "A1g", "allowed_in": "Raman", "gruneisen_parameter": 2.38, "slope_cm-1_per_GPa": 3.6, "kinetic_energy_and_motion": "Tc 100%"}], "bulk_modulus_GPa": 169, "percent_change_of_axes_for_1_percent_of_volume": {"a": 0.26, "c": 0.48}}, "structure": {"cell": {"a": 5.229, "c": 9.789}, "sites": [["Th", "4f", "1/3", "2/3", 0.0648], ["Tc", "2a", 0, 0, 0], ["Tc", "6h", 0.8306, 0.6612, 0.25]], "relaxed_in": "r²SCAN", "starting_structure": "a calculated one from the Materials Project"}, "ground_state": {"method": "r²SCAN", "program": "dft", "energy_above_hull_meV_per_atom": 0, "magnetic_order": "none"}, "notes_on_the_results": {"notes": ["If it's really a metal, free electrons largely hide the infrared lines.", "A separate calculation of its harmonic spectrum, by frozen waves, found no imaginary mode at its own wavevectors.", "The remaining notes are on the crystal's structure and ground state.", "Learned potentials relaxed some other structures of this formula and put them higher, and DFT didn't calculate them, so one may still be lower."]}, "run_times": {"this_property": ["r²SCAN relaxation in a fixed cell, 7 runs (12 atoms, 500 k-points): from 11 s (2 steps) to 34 s (3 steps) on 16 vCPUs (Intel Xeon), summing to 2.3 min.", "r²SCAN DFPT Γ-point phonons with their ground state, 3 runs (12 atoms, 500 k-points): 28 to 30 min each on 16 vCPUs (Intel Xeon), summing to 89 min.", "Together these used 24 vCPU-hours."]}}